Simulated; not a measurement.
{"formula": "CsRbCdI4", "space_group": "P2_1/m", "property": "relaxed structure and formation energy", "method": {"name": "r²SCAN+rVV10", "program": "our DFT code"}, "notes": ["A learned potential took the relaxation's first steps, and DFT finished it. No distortion of lower symmetry was looked for, except any that an order of spins or orbitals brings, so the crystal may be unstable against one.", "The values with spin–orbit coupling rest on a further run, with no atom moved. All the others leave it out. In our tests on six compounds, our DFT code and VASP differed by 0.01 eV per atom on average in the coupling's effect on the formation energy.", "The hull is built from a list of measured and predicted phases of these elements, in the same method. Most of those were relaxed by a learned potential and then loosely by DFT, which in a few left the potential's cell as it was.", "A label such as I1 counts that element's sites, in the structure's order.", "The formation energy is relative to bcc Cs, bcc Rb, hcp Cd and solid I₂.", "Our list of phases has no other structure of this formula, so none was compared.", "The gap of a halide in r²SCAN+rVV10 is typically 25 to 35% too narrow, by our tests.", "With spin–orbit coupling a gap in r²SCAN+rVV10 is usually too narrow, so it needn't be nearer the real one than the gap without."], "values": {"formation_energy_eV_per_atom": -1.322, "energy_above_hull_meV_per_atom": 5, "cohesive_energy_eV_per_atom": 2.57, "band_gap_eV": 3.26, "gap_is_direct": true, "least_direct_gap_eV": 3.26, "density_g_per_cm3": 4.31, "volume_Å3_per_atom": 46.1, "magnetic_order": "none", "formation_energy_with_spin_orbit_eV_per_atom": -1.308, "band_gap_with_spin_orbit_eV": 3.06, "least_direct_gap_with_spin_orbit_eV": 3.06, "dimensions_of_bonding": 3, "is_polar": false, "nearest_neighbours_Å": {"Cd–I": 2.77, "Rb–I": 3.69, "Cs–I": 3.79}, "neighbours": {"Cs": "8 I at 3.79 to 4.26 Å [1 more I at 4.99 Å]", "Rb": "9 I (6 at 3.69 to 3.75 and 3 at 4.36 to 4.39 Å) and 2 Cd at 4.10 and 4.29 Å", "Cd": "4 I (1 at 2.77 and 3 at 2.79 Å) [CdI₄ tetrahedron, angles 102 to 117°]", "I1": "1 Cd at 2.79 Å, 4 Rb (1 at 3.69, 2 at 4.36 and 1 at 4.39 Å) and 1 Cs at 3.79 Å", "I2": "1 Cd at 2.77 Å, 1 Rb at 3.70 Å and 3 Cs (1 at 3.85 and 2 at 4.26 Å)", "I3": "1 Cd at 2.79 Å, 2 Rb at 3.73 and 3.75 Å and 2 Cs at 3.90 and 3.93 Å"}, "lowest_mixture_of_other_formulas": [{"formula": "CsRb2CdI5", "space_group": "I4/mcm", "share_of_atoms": 0.429, "formation_energy_eV_per_atom": -1.416, "structure_is_from": "Alexandria"}, {"formula": "Cs2CdI4", "space_group": "P2_1/m", "share_of_atoms": 0.333, "formation_energy_eV_per_atom": -1.352, "structure_is_from": "the Materials Project"}, {"formula": "RbCdI3", "space_group": "Pnma", "share_of_atoms": 0.238, "formation_energy_eV_per_atom": -1.129, "structure_is_by_analogy": true}], "energy_above_that_mixture_meV_per_atom": 5}, "structure": {"cell": {"a": 7.745, "b": 8.262, "c": 10.759, "beta": 110.38}, "sites": [["Cs", "2e", 0.2276, 0.25, 0.4236], ["Rb", "2e", 0.2947, 0.25, 0.9561], ["Cd", "2e", 0.7039, 0.25, 0.7962], ["I", "2e", 0.8961, 0.25, 0.0688], ["I", "2e", 0.9124, 0.25, 0.6328], ["I", "4f", 0.463, 0.5135, 0.7378]], "relaxed_in": "r²SCAN+rVV10", "before_relaxation": {"source": "a calculated one, made by putting other elements into a structure from the Materials Project or the Crystallography Open Database and relaxing it with the learned potential PET-OMat", "space_group": "P2_1/m", "cell": {"a": 8.446, "b": 8.67, "c": 10.602, "beta": 108.53}, "sites": [["Cs", "2e", 0.2407, 0.25, 0.4347], ["Rb", "2e", 0.2752, 0.25, 0.9475], ["Cd", "2e", 0.7182, 0.25, 0.8074], ["I", "2e", 0.9094, 0.25, 0.0778], ["I", "2e", 0.9114, 0.25, 0.6338], ["I", "4f", 0.4956, 0.5046, 0.7516]]}}, "notes_on_the_results": {"notes": ["No moments survive from a start with parallel spins.", "The band gap is direct, at Γ."], "on_the_method": {"known_error": "On compounds with a large volume per atom in our tests, it missed measured formation enthalpies by 0.06 eV per atom and volumes by 1.7% on average. Its competing phases and elements may have used any of our builds. Put on one zero, their energies agreed within 0.13 meV per atom in nine of ten, but about one magnetic run in fifty ended in another state."}}, "run_times": {"relaxation_and_ground_state": ["The learned potential PET-MAD, first guess at the structure, which DFT may not use (14 atoms): 10 s on 4 vCPUs (AMD EPYC).", "Our DFT code, r²SCAN+rVV10 single point (14 atoms, 18 k-points, spin-polarised): 15 s on 16 vCPUs (Intel Xeon).", "Our DFT code, r²SCAN+rVV10 single point (14 atoms, 12 k-points): 14 s on 4 vCPUs (Intel Xeon).", "Our DFT code, r²SCAN+rVV10 relaxation, 3 runs (14 atoms): from 12 s (20 k-points, 4 steps) to 31 s (18 k-points, 8 steps) on 16 vCPUs (Intel Xeon), summing to 57 s.", "Our DFT code, r²SCAN+rVV10 single point with band energies (14 atoms, 20 k-points, bands at 68 k-points): 19 s on 16 vCPUs (Intel Xeon).", "Our DFT code, r²SCAN+rVV10 single point with band energies (14 atoms, 20 k-points, bands at 5 k-points): 25 s on 4 vCPUs (Intel Xeon).", "Our DFT code, r²SCAN+rVV10+SOC single point with band energies, 2 runs (14 atoms, 12 k-points): 31 s (bands at 13 k-points) and 33 s (with a search for the band edges over many further k-points) on 16 vCPUs (Intel Xeon).", "Together these used 45 vCPU-minutes."]}}